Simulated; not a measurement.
{"material": "Si₀.₀₉₃₇₅Ge₀.₉₀₆₂₅/Si₀.₇₅Ge₀.₂₅ on Si₀.₇₅Ge₀.₂₅(001)", "family": "junctions of silicon, germanium and tin", "design": {"substrate": "Si0.75Ge0.25", "face": "001", "first": "Si0.09375Ge0.90625", "second": "Si0.75Ge0.25"}, "junction": "Si₀.₀₉₃₇₅Ge₀.₉₀₆₂₅/Si₀.₇₅Ge₀.₂₅ on Si₀.₇₅Ge₀.₂₅(001)", "substrate": "Si0.75Ge0.25", "face": "001", "method": "VASP. Each layer is strained to the substrate's lattice and relaxed in r²SCAN+rVV10. Its band edges are HSE06's, plus the shift that spin–orbit coupling gives the valence edge in r²SCAN. A superlattice of the two, relaxed in r²SCAN, lines them up. An alloy's conduction edge is the centre of its lowest unfolded valley. Its valence edge comes from the centre of its cell's three top levels, split again by the standard three-band formula, with its parents' calculated splitting under this strain and the cell's own strength of spin–orbit coupling.", "check_against_measurements": {"summary": "Against 19 measured junctions on (001), the barrier for holes missed by 0.10 eV on average, which passed narrowly. Most were measured by only one laboratory each, 17 have pure silicon as one side, and only three differ in tin, by up to 10%. The four barriers for electrons all join silicon to alloys with at most 35% germanium, so those in germanium-rich or tin alloys are unchecked, as are junctions of germanium with its tin alloys, the (110) face and the gaps.", "properties": {"barrier for holes": {"bar": "met", "least_change_taken_as_resolved": "0.2 eV"}, "barrier for electrons": {"bar": "missed, with only four measured junctions against the six needed, though those were 0.05 eV off on average", "least_change_taken_as_resolved": "0.2 eV"}}}, "limits": "The atoms are at rest and the interfaces abrupt. Each layer is taken as coherent and uniform, whether or not it could be grown so. This method's gaps are mostly too small, by up to about 0.3 eV in cubic III–V compounds, 0.5 in cubic II–VI ones and 0.9 in ZnO, so it can close a narrow gap that is really open. Against the centre of the top levels in cells of 256 atoms, in r²SCAN without spin–orbit coupling, an alloy's valence edge was mostly within 0.04 eV, but up to 0.12 too low in alloys of very unlike anions, whose highest, partly localised level lay up to 0.18 above it. The small cell also mixes the valleys, so the conduction edge can lie 0.3 eV above the cell's lowest level, and is then uncertain by about 0.1.", "definition": "A barrier is the step in energy that a carrier meets in passing from the first layer into the second, as the mean of the superlattice's two interfaces. For electrons it is the second layer's conduction edge less the first's, and for holes the first layer's valence edge less the second's.", "barriers_eV": {"HSE06": {"electrons": -0.298, "holes": 0.634}, "HSE06 with spin–orbit coupling": {"electrons": -0.298, "holes": 0.685}}, "alignment_as_calculated": "of type II, with electrons in the second layer and holes in the first, whose edges lie 0.34 eV apart", "first_layer": {"material": "Si0.09375Ge0.90625", "cell": "one special quasirandom structure of 32 atoms", "unstrained_a_by_Vegards_law_A": 5.63, "mean_strain_in_plane_percent": -2.56, "strain_along_growth_axis_percent": 1.8, "mean_tensile_stress_in_plane_GPa": -4.1, "mean_bond_lengths_A": {"Ge–Ge": 2.418, "Si–Ge": 2.382, "Si–Si": 2.344}, "band_gap_eV": {"HSE06": 0.724, "HSE06 with spin–orbit coupling": 0.634}, "HSE06_valleys_above_conduction_edge_eV": {"Δ": [0.0, 0.0, 0.4], "L": [0.15, 0.13, 0.13, 0.14], "X": [0.17, 0.17, 0.53], "Γ": [0.66]}, "splitting_of_top_two_valence_bands_from_its_parents_under_this_strain_eV": 0.133, "small_cells_own_highest_level_above_the_valence_edge_eV": -0.0, "structure_before_relaxing": {"cell_A": [[7.758, 0.0, 0.0], [0.0, 7.758, 0.0], [0.0, 0.0, 11.538]], "symbols": ["Si", "Si", "Ge", "Ge", "Ge", "Ge", "Ge", "Ge", "Ge", "Ge", "Ge", "Ge", "Ge", "Ge", "Ge", "Ge", "Ge", "Ge", "Si", "Ge", "Ge", "Ge", "Ge", "Ge", "Ge", "Ge", "Ge", "Ge", "Ge", "Ge", "Ge", "Ge"], "positions_A": [[0.0, 0.0, 0.721], [1.94, 0.0, 2.163], [1.94, 1.94, 3.606], [0.0, 1.94, 5.048], [0.0, 0.0, 6.49], [1.94, 0.0, 7.932], [1.94, 1.94, 9.374], [0.0, 1.94, 10.817], [0.0, 3.879, 0.721], [1.94, 3.879, 2.163], [1.94, 5.819, 3.606], [0.0, 5.819, 5.048], [0.0, 3.879, 6.49], [1.94, 3.879, 7.932], [1.94, 5.819, 9.374], [0.0, 5.819, 10.817], [3.879, 0.0, 0.721], [5.819, 0.0, 2.163], [5.819, 1.94, 3.606], [3.879, 1.94, 5.048], [3.879, 0.0, 6.49], [5.819, 0.0, 7.932], [5.819, 1.94, 9.374], [3.879, 1.94, 10.817], [3.879, 3.879, 0.721], [5.819, 3.879, 2.163], [5.819, 5.819, 3.606], [3.879, 5.819, 5.048], [3.879, 3.879, 6.49], [5.819, 3.879, 7.932], [5.819, 5.819, 9.374], [3.879, 5.819, 10.817]]}, "structure_after_relaxing": {"cell_A": [[7.758, 0.0, 0.0], [0.0, 7.758, 0.0], [0.0, 0.0, 11.463]], "symbols": ["Si", "Si", "Ge", "Ge", "Ge", "Ge", "Ge", "Ge", "Ge", "Ge", "Ge", "Ge", "Ge", "Ge", "Ge", "Ge", "Ge", "Ge", "Si", "Ge", "Ge", "Ge", "Ge", "Ge", "Ge", "Ge", "Ge", "Ge", "Ge", "Ge", "Ge", "Ge"], "positions_A": [[0.021, 0.004, 0.746], [1.914, 0.001, 2.127], [1.935, 1.909, 3.552], [-0.023, 1.936, 4.984], [-0.003, 0.005, 6.44], [1.939, 0.004, 7.876], [1.935, 1.936, 9.321], [0.004, 1.908, 10.777], [-0.005, 3.876, 0.722], [1.939, 3.88, 2.149], [1.935, 5.851, 3.553], [0.004, 5.822, 5.009], [0.001, 3.874, 6.435], [1.936, 3.875, 7.881], [1.935, 5.822, 9.32], [0.0, 5.851, 10.782], [3.857, 0.003, 0.746], [5.846, 0.026, 2.15], [5.822, 1.934, 3.576], [3.901, 1.932, 4.979], [3.882, 0.005, 6.441], [5.819, 0.001, 7.879], [5.824, 1.932, 9.325], [3.877, 1.934, 10.753], [3.884, 3.876, 0.722], [5.819, 3.852, 2.173], [5.821, 5.823, 3.577], [3.873, 5.826, 5.004], [3.878, 3.874, 6.436], [5.823, 3.879, 7.885], [5.825, 5.827, 9.324], [3.881, 5.824, 10.757]]}}, "second_layer": {"material": "Si0.75Ge0.25", "cell": "one special quasirandom structure of 32 atoms", "unstrained_a_by_Vegards_law_A": 5.486, "mean_strain_in_plane_percent": 0.0, "strain_along_growth_axis_percent": -0.18, "mean_tensile_stress_in_plane_GPa": 0.2, "mean_bond_lengths_A": {"Ge–Ge": 2.429, "Si–Ge": 2.39, "Si–Si": 2.358}, "band_gap_eV": {"HSE06": 1.059, "HSE06 with spin–orbit coupling": 1.02}, "HSE06_valleys_above_conduction_edge_eV": {"Δ": [0.03, 0.04, 0.0], "X": [0.12, 0.16, 0.09], "L": [0.78, 0.79, 0.78, 0.79], "Γ": [2.09]}, "splitting_of_top_two_valence_bands_from_its_parents_under_this_strain_eV": 0.0, "small_cells_own_highest_level_above_the_valence_edge_eV": 0.005, "structure_before_relaxing": {"cell_A": [[7.758, 0.0, 0.0], [0.0, 7.758, 0.0], [0.0, 0.0, 10.972]], "symbols": ["Si", "Si", "Si", "Ge", "Ge", "Si", "Si", "Si", "Si", "Si", "Si", "Si", "Ge", "Si", "Ge", "Si", "Si", "Si", "Si", "Si", "Ge", "Si", "Si", "Si", "Si", "Ge", "Ge", "Si", "Si", "Ge", "Si", "Si"], "positions_A": [[0.0, 0.0, 0.686], [1.94, 0.0, 2.057], [1.94, 1.94, 3.429], [0.0, 1.94, 4.8], [0.0, 0.0, 6.172], [1.94, 0.0, 7.543], [1.94, 1.94, 8.915], [0.0, 1.94, 10.286], [0.0, 3.879, 0.686], [1.94, 3.879, 2.057], [1.94, 5.819, 3.429], [0.0, 5.819, 4.8], [0.0, 3.879, 6.172], [1.94, 3.879, 7.543], [1.94, 5.819, 8.915], [0.0, 5.819, 10.286], [3.879, 0.0, 0.686], [5.819, 0.0, 2.057], [5.819, 1.94, 3.429], [3.879, 1.94, 4.8], [3.879, 0.0, 6.172], [5.819, 0.0, 7.543], [5.819, 1.94, 8.915], [3.879, 1.94, 10.286], [3.879, 3.879, 0.686], [5.819, 3.879, 2.057], [5.819, 5.819, 3.429], [3.879, 5.819, 4.8], [3.879, 3.879, 6.172], [5.819, 3.879, 7.543], [5.819, 5.819, 8.915], [3.879, 5.819, 10.286]]}, "structure_after_relaxing": {"cell_A": [[7.758, 0.0, 0.0], [0.0, 7.758, 0.0], [0.0, 0.0, 10.953]], "symbols": ["Si", "Si", "Si", "Ge", "Ge", "Si", "Si", "Si", "Si", "Si", "Si", "Si", "Ge", "Si", "Ge", "Si", "Si", "Si", "Si", "Si", "Ge", "Si", "Si", "Si", "Si", "Ge", "Ge", "Si", "Si", "Ge", "Si", "Si"], "positions_A": [[0.004, 0.008, 0.691], [1.947, -0.003, 2.044], [1.967, 1.939, 3.381], [0.002, 1.931, 4.744], [0.004, -0.018, 6.189], [1.944, 0.024, 7.559], [1.944, 1.939, 8.907], [0.011, 1.937, 10.267], [0.024, 3.873, 0.664], [1.943, 3.882, 2.037], [1.944, 5.82, 3.403], [0.031, 5.826, 4.774], [0.025, 3.896, 6.16], [1.967, 3.855, 7.538], [1.947, 5.819, 8.914], [-0.016, 5.822, 10.293], [3.875, 0.003, 0.685], [5.811, 0.023, 2.03], [5.79, 1.919, 3.407], [3.874, 1.955, 4.767], [3.875, 0.006, 6.167], [5.814, -0.003, 7.576], [5.816, 1.92, 8.933], [3.87, 1.933, 10.272], [3.856, 3.877, 0.659], [5.816, 3.854, 2.023], [5.815, 5.84, 3.431], [3.848, 5.802, 4.793], [3.855, 3.872, 6.14], [5.789, 3.883, 7.554], [5.812, 5.839, 8.94], [3.896, 5.826, 10.298]]}}, "superlattice_before_relaxing": {"cell_A": [[7.758, 0.0, 0.0], [0.0, 7.758, 0.0], [0.0, 0.0, 33.623]], "symbols": ["Si", "Si", "Ge", "Ge", "Ge", "Ge", "Ge", "Ge", "Ge", "Ge", "Ge", "Ge", "Ge", "Ge", "Ge", "Ge", "Ge", "Ge", "Si", "Ge", "Ge", "Ge", "Ge", "Ge", "Ge", "Ge", "Ge", "Ge", "Ge", "Ge", "Ge", "Ge", "Si", "Si", "Ge", "Ge", "Ge", "Ge", "Ge", "Ge", "Ge", "Ge", "Si", "Ge", "Ge", "Ge", "Ge", "Ge", "Si", "Si", "Si", "Ge", "Ge", "Si", "Si", "Si", "Si", "Si", "Si", "Si", "Ge", "Si", "Ge", "Si", "Si", "Si", "Si", "Si", "Ge", "Si", "Si", "Si", "Si", "Ge", "Ge", "Si", "Si", "Ge", "Si", "Si", "Si", "Si", "Si", "Ge", "Si", "Si", "Si", "Si", "Si", "Si", "Si", "Si", "Si", "Ge", "Ge", "Si"], "positions_A": [[0.021, 0.004, 0.746], [1.914, 0.001, 2.127], [1.935, 1.909, 3.552], [7.736, 1.936, 4.984], [7.756, 0.005, 6.44], [1.939, 0.004, 7.876], [1.935, 1.936, 9.321], [0.004, 1.908, 10.777], [7.754, 3.876, 0.722], [1.939, 3.88, 2.149], [1.935, 5.851, 3.553], [0.004, 5.822, 5.009], [0.001, 3.874, 6.435], [1.936, 3.875, 7.881], [1.935, 5.822, 9.32], [0.0, 5.851, 10.782], [3.857, 0.003, 0.746], [5.846, 0.026, 2.15], [5.822, 1.934, 3.576], [3.901, 1.932, 4.979], [3.882, 0.005, 6.441], [5.819, 0.001, 7.879], [5.824, 1.932, 9.325], [3.877, 1.934, 10.753], [3.884, 3.876, 0.722], [5.819, 3.852, 2.173], [5.821, 5.823, 3.577], [3.873, 5.826, 5.004], [3.878, 3.874, 6.436], [5.823, 3.879, 7.885], [5.825, 5.827, 9.324], [3.881, 5.824, 10.757], [0.021, 0.004, 12.208], [1.914, 0.001, 13.589], [1.935, 1.909, 15.014], [7.736, 1.936, 16.446], [7.754, 3.876, 12.184], [1.939, 3.88, 13.611], [1.935, 5.851, 15.015], [0.004, 5.822, 16.472], [3.857, 0.003, 12.208], [5.846, 0.026, 13.613], [5.822, 1.934, 15.039], [3.901, 1.932, 16.441], [3.884, 3.876, 12.184], [5.819, 3.852, 13.636], [5.821, 5.823, 15.04], [3.873, 5.826, 16.466], [0.004, 0.008, 17.884], [1.947, 7.756, 19.237], [1.967, 1.939, 20.575], [0.002, 1.931, 21.938], [0.004, 7.74, 23.383], [1.944, 0.024, 24.753], [1.944, 1.939, 26.101], [0.011, 1.937, 27.461], [0.024, 3.873, 17.858], [1.943, 3.882, 19.231], [1.944, 5.82, 20.597], [0.031, 5.826, 21.968], [0.025, 3.896, 23.354], [1.967, 3.855, 24.731], [1.947, 5.819, 26.107], [7.742, 5.822, 27.487], [3.875, 0.003, 17.879], [5.811, 0.023, 19.224], [5.79, 1.919, 20.6], [3.874, 1.955, 21.96], [3.875, 0.006, 23.361], [5.814, 7.755, 24.769], [5.816, 1.92, 26.127], [3.87, 1.933, 27.466], [3.856, 3.877, 17.853], [5.816, 3.854, 19.216], [5.815, 5.84, 20.625], [3.848, 5.802, 21.987], [3.855, 3.872, 23.333], [5.789, 3.883, 24.748], [5.812, 5.839, 26.134], [3.896, 5.826, 27.492], [0.004, 0.008, 28.837], [1.947, 7.756, 30.19], [1.967, 1.939, 31.527], [0.002, 1.931, 32.891], [0.024, 3.873, 28.811], [1.943, 3.882, 30.183], [1.944, 5.82, 31.55], [0.031, 5.826, 32.921], [3.875, 0.003, 28.832], [5.811, 0.023, 30.177], [5.79, 1.919, 31.553], [3.874, 1.955, 32.913], [3.856, 3.877, 28.806], [5.816, 3.854, 30.169], [5.815, 5.84, 31.577], [3.848, 5.802, 32.94]]}, "superlattice_after_relaxing": {"cell_A": [[7.758, 0.0, 0.0], [0.0, 7.758, 0.0], [0.0, 0.0, 33.623]], "symbols": ["Si", "Si", "Ge", "Ge", "Ge", "Ge", "Ge", "Ge", "Ge", "Ge", "Ge", "Ge", "Ge", "Ge", "Ge", "Ge", "Ge", "Ge", "Si", "Ge", "Ge", "Ge", "Ge", "Ge", "Ge", "Ge", "Ge", "Ge", "Ge", "Ge", "Ge", "Ge", "Si", "Si", "Ge", "Ge", "Ge", "Ge", "Ge", "Ge", "Ge", "Ge", "Si", "Ge", "Ge", "Ge", "Ge", "Ge", "Si", "Si", "Si", "Ge", "Ge", "Si", "Si", "Si", "Si", "Si", "Si", "Si", "Ge", "Si", "Ge", "Si", "Si", "Si", "Si", "Si", "Ge", "Si", "Si", "Si", "Si", "Ge", "Ge", "Si", "Si", "Ge", "Si", "Si", "Si", "Si", "Si", "Ge", "Si", "Si", "Si", "Si", "Si", "Si", "Si", "Si", "Si", "Ge", "Ge", "Si"], "positions_A": [[0.033, -0.018, 0.731], [1.92, 0.002, 2.116], [1.936, 1.91, 3.536], [7.731, 1.936, 4.963], [7.754, 0.004, 6.424], [1.938, 0.005, 7.866], [1.935, 1.936, 9.319], [0.003, 1.909, 10.778], [7.758, 3.896, 0.696], [1.946, 3.876, 2.124], [1.942, 5.847, 3.534], [0.003, 5.821, 4.986], [-0.001, 3.874, 6.42], [1.934, 3.873, 7.872], [1.935, 5.822, 9.317], [-0.002, 5.849, 10.782], [3.844, 0.007, 0.703], [5.839, 0.021, 2.116], [5.821, 1.933, 3.544], [3.905, 1.932, 4.961], [3.883, 0.006, 6.429], [5.82, 0.0, 7.872], [5.824, 1.932, 9.323], [3.877, 1.936, 10.757], [3.879, 3.87, 0.667], [5.812, 3.854, 2.138], [5.815, 5.821, 3.552], [3.875, 5.825, 4.992], [3.88, 3.872, 6.425], [5.824, 3.878, 7.878], [5.824, 5.826, 9.321], [3.882, 5.822, 10.76], [0.017, 0.004, 12.209], [1.912, -0.001, 13.586], [1.933, 1.899, 15.016], [7.747, 1.928, 16.474], [7.753, 3.876, 12.193], [1.936, 3.882, 13.626], [1.929, 5.861, 15.024], [0.01, 5.831, 16.508], [3.862, 0.002, 12.214], [5.849, 0.027, 13.628], [5.825, 1.932, 15.062], [3.89, 1.924, 16.457], [3.885, 3.876, 12.198], [5.822, 3.851, 13.655], [5.827, 5.825, 15.061], [3.868, 5.835, 16.479], [-0.001, 0.01, 17.905], [1.951, 7.762, 19.237], [1.971, 1.939, 20.58], [-0.0, 1.933, 21.935], [0.003, 7.741, 23.386], [1.945, 0.025, 24.761], [1.945, 1.942, 26.109], [0.011, 1.94, 27.466], [0.033, 3.87, 17.862], [1.947, 3.877, 19.231], [1.946, 5.82, 20.593], [0.033, 5.826, 21.967], [0.026, 3.897, 23.357], [1.969, 3.854, 24.736], [1.949, 5.817, 26.115], [7.742, 5.82, 27.493], [3.878, 0.003, 17.881], [5.806, 0.018, 19.23], [5.785, 1.924, 20.593], [3.876, 1.957, 21.964], [3.876, 0.007, 23.366], [5.813, 7.755, 24.778], [5.814, 1.921, 26.136], [3.869, 1.936, 27.479], [3.845, 3.877, 17.837], [5.81, 3.86, 19.199], [5.812, 5.836, 20.629], [3.845, 5.801, 21.991], [3.854, 3.872, 23.338], [5.788, 3.884, 24.754], [5.811, 5.839, 26.143], [3.897, 5.824, 27.505], [0.006, 0.008, 28.833], [1.941, 7.754, 30.194], [1.959, 1.936, 31.53], [0.012, 1.901, 32.927], [0.022, 3.873, 28.821], [1.937, 3.885, 30.197], [1.935, 5.824, 31.564], [0.029, 5.853, 32.958], [3.873, 0.004, 28.84], [5.818, 0.027, 30.17], [5.8, 1.902, 31.569], [3.868, 1.927, 32.901], [3.858, 3.877, 28.828], [5.822, 3.853, 30.196], [5.825, 5.86, 31.585], [3.852, 5.83, 32.931]]}, "run_times": ["r²SCAN+rVV10 relaxation of a strained layer in VASP, 2 runs (32 atoms): 1,095 to 1,527 s each on 16 vCPUs (AMD EPYC, Intel Xeon).", "r²SCAN and HSE06 levels of a strained layer in VASP, 2 runs (32 atoms): 1,542 to 4,132 s each on 16 vCPUs (AMD EPYC).", "r²SCAN levels of a strained layer, without and with spin–orbit coupling, in VASP, 2 runs (32 atoms): 342 to 1,201 s each on 16 vCPUs (AMD EPYC, Intel Xeon).", "r²SCAN relaxation of the superlattice in VASP (96 atoms): 878 s on 60 vCPUs (AMD EPYC)."]}